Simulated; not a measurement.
{"formula": "Ba3TiAs4", "space_group": "Pnma", "property": "spin–orbit splittings at the band edges", "method": {"name": "r²SCAN with spin–orbit coupling", "program": "dft", "known_error": "In our tests on 11 semiconductors with no atom heavier than tellurium, r²SCAN's split-off energies were typically 5% under the measured ones (in Carrier and Wei, arXiv:cond-mat/0403409), while its gaps are usually too narrow, and its spin splittings have had only one test against measurement (Sakano et al., arXiv:1205.3005)."}, "notes": ["The bands, and so the gap, were made self-consistent with spin–orbit coupling, with no atom moved.", "The crystal has an inversion, which with time reversal keeps every level twofold, so no band's spins are split."], "caution": "The crystal's structure or ground state is in some doubt; see the notes after the results.", "values": {"r²SCAN_gap_without_the_coupling_eV": 0.75, "r²SCAN_gap_with_the_coupling_eV": 0.73, "valence_top_at": "Γ", "conduction_bottom_at": "Γ", "valence_spin_splitting_meV": 0, "valence_spin_splitting_coefficient_α_eV_Å": 0, "conduction_spin_splitting_meV": 0, "conduction_spin_splitting_coefficient_α_eV_Å": 0}, "structure": {"cell": {"a": 8.833, "b": 11.028, "c": 10.052}, "sites": [["Ba", "4c", 0.1613, 0.25, 0.0906], ["Ba", "8d", 0.044, 0.5474, 0.3118], ["Ti", "4c", 0.2673, 0.25, 0.5386], ["As", "4c", 0.0298, 0.25, 0.4201], ["As", "4c", 0.2034, 0.25, 0.7682], ["As", "8d", 0.125, 0.5438, 0.9716]], "relaxed_in": "r²SCAN+rVV10", "starting_structure": "a calculated one from the Alexandria database"}, "ground_state": {"method": "r²SCAN+rVV10", "program": "dft", "energy_above_hull_meV_per_atom": 26, "magnetic_order": "none"}, "notes_on_the_results": {"notes": ["Without the coupling, neither edge is a threefold level that lies clear of the other bands, so no split-off energy is given.", "The remaining notes are on the crystal's structure and ground state.", "At its size, the gap in r²SCAN+rVV10 is typically 20 to 40% too narrow, by our tests, and can be under half the real one."]}, "run_times": {"this_property": ["r²SCAN single point (32 atoms, 12 k-points): 26 s on 4 vCPUs (Intel Xeon).", "r²SCAN single point (32 atoms, 54 k-points): 17 s on 16 vCPUs (Intel Xeon).", "r²SCAN single point with band energies, 2 runs (32 atoms, 36 k-points): 15 s (bands at 4 k-points) and 45 s (bands at 57 k-points) on 16 vCPUs (Intel Xeon).", "r²SCAN+SOC single point with band energies (32 atoms, 3×3×3 k-mesh, with a search for the band edges over many further k-points): 1.8 min on 16 vCPUs (Intel Xeon).", "Together these used 51 vCPU-minutes."]}}